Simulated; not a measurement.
{"formula": "PrPt2", "space_group": "Fd-3m", "property": "relaxed structure and formation energy", "method": {"name": "r²SCAN", "program": "our DFT code", "known_error": "On compounds of trivalent lanthanides with 4f in the core in our tests, it missed measured volumes by 1.5% and five formation enthalpies by 0.1 eV per atom on average. Its competing phases and elements may have used one too. Put on one zero, their energies agreed within 0.13 meV per atom in nine of ten, but about one magnetic run in fifty ended in another state."}, "notes": ["A learned potential took the relaxation's first steps, and DFT finished it. No distortion of lower symmetry was looked for, except any that an order of spins or orbitals brings, so the crystal may be unstable against one.", "The values with spin–orbit coupling rest on a further run, with no atom moved. All the others leave it out. In our tests on six compounds, our DFT code and VASP differed by 0.01 eV per atom on average in the coupling's effect on the formation energy. The coupling's change in the states at the Fermi level is from a coarse mesh of k-points, which in our tests left it up to 0.06 per eV per atom off.", "The hull is built from a list of measured and predicted phases of these elements, in the same method. Most of those were relaxed by a learned potential and then loosely by DFT, which in a few left the potential's cell as it was.", "The states at the Fermi level are averaged over about 0.1 eV.", "The formation energy is relative to double hcp Pr and fcc Pt.", "Our list of phases has no other structure of this formula, so none was compared.", "Pr is calculated as trivalent, with its 4f electrons held in the core, so their moment and levels are left out. Its PAW file is pslibrary's, regenerated with an added f projector that was set by agreement with VASP.", "Holding 4f in the core leaves false steps in formation energy from one lanthanide to the next. The energy above the hull mostly cancels these steps. A frozen 4f shell overstates the lanthanides' contraction. In our r²SCAN tests against measured cells, insulators' volumes were typically 2% too large with Pr or Nd and 1 to 2% too small with Dy to Tm, against 0.5% too large with Y, La or Lu.", "Its values with spin–orbit coupling are our DFT code's without it, plus the changes that VASP finds in r²SCAN, since our DFT code can't add it with our PAW files that hold 4f electrons in the core."], "values": {"formation_energy_eV_per_atom": -1.11, "energy_above_hull_meV_per_atom": 0, "band_gap_eV": 0.0, "states_at_fermi_level_per_eV_per_atom": 0.26, "unenhanced_sommerfeld_coefficient_mJ_per_K2_per_mol_of_atoms": 0.61, "density_g_per_cm3": 14.93, "volume_Å3_per_atom": 19.69, "magnetic_order_without_4f_moments": "none", "formation_energy_with_spin_orbit_eV_per_atom": -1.082, "band_gap_with_spin_orbit_eV": 0.0, "states_at_fermi_level_with_spin_orbit_per_eV_per_atom": 0.25, "dimensions_of_bonding": 3, "is_polar": false, "nearest_neighbours_Å": {"Pt–Pt": 2.75, "Pr–Pt": 3.23}, "neighbours": {"Pr": "12 Pt at 3.23 Å and 4 Pr at 3.37 Å", "Pt": "6 Pt at 2.75 Å and 6 Pr at 3.23 Å [icosahedron]"}, "lowest_mixture_of_other_formulas": [{"formula": "PrPt3", "space_group": "R-3m", "share_of_atoms": 0.533, "formation_energy_eV_per_atom": -0.968, "structure_is_by_analogy": true}, {"formula": "Pr3Pt4", "space_group": "R-3", "share_of_atoms": 0.467, "formation_energy_eV_per_atom": -1.151, "structure_is_from": "the Materials Project"}], "energy_above_that_mixture_meV_per_atom": -56}, "measured": ["Measured at an unlisted temperature: a = 7.709 Å (Cryst. Electr. Field Eff. f-Electron Magn., Proc. 4th Int. Conf. 1981, 13, 1982; COD 1538203). The relaxed volume is 3.2% larger.", "Measured: volume 19.09 Å³/atom (diffraction)."], "structure": {"origin_choice": 2, "cell": {"a": 7.79}, "sites": [["Pr", "8a", 0.125, 0.125, 0.125], ["Pt", "16d", 0.5, 0.5, 0.5]], "relaxed_in": "r²SCAN", "before_relaxation": {"source": "a measured one from the Crystallography Open Database", "space_group": "Fd-3m", "origin_choice": 2, "cell": {"a": 7.709}, "sites": [["Pr", "8a", 0.125, 0.125, 0.125], ["Pt", "16d", 0.5, 0.5, 0.5]]}}, "notes_on_the_results": {"notes": ["The relaxed crystal is itself among the listed phases, one from the Materials Project, and the Materials Project or the COD lists a sample in its space group.", "No lower state came from starting with parallel spins.", "Its electrons could fill whole bands, but these overlap the next by at least 0.81 eV."]}, "run_times": {"relaxation_and_ground_state": ["The learned potential PET-OMat, first guess at the structure, which DFT may not use (6 atoms): 7 s on 4 vCPUs (Intel Xeon).", "Our DFT code, r²SCAN single point, 5 runs (6 atoms): from 3 s (7×7×7 k-mesh, light settings) to 5 s (7×7×7 k-mesh, spin-polarised, light settings) on 4 vCPUs (AMD EPYC), summing to 21 s.", "Our DFT code, r²SCAN relaxation (6 atoms, 7×7×7 k-mesh, 3 steps): 6 s on 4 vCPUs (AMD EPYC).", "Our DFT code, r²SCAN single point with band energies, 4 runs (6 atoms, 7×7×7 k-mesh): from 4 s (bands at 28 k-points) to 7 s (bands at 234 k-points) on 4 vCPUs (AMD EPYC), summing to 21 s."]}}